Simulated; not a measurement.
{"formula": "Sc3TiSb4", "space_group": "Cmmm", "property": "magnetic ground state among collinear orders", "method": {"name": "r²SCAN", "program": "dft", "known_error": "On metals with no moment on V to Ni or in an f shell in our tests, it told rightly whether a magnet has a net moment or is an antiferromagnet in 4 of 7, gave moments to 7 of 18 that have no magnetic order, and made weak magnets' moments several times too large. Its competing phases and elements may have used any of our builds. Put on one zero, their energies agreed within 0.13 meV per atom in nine of ten, but about one magnetic run in fifty ended in another state."}, "notes": ["The moments are spins alone, and a site's is that within a sphere whose radius is about 0.4 of its atom's shortest bond.", "The values with spin–orbit coupling rest on a further run, with no atom moved and the spins started along c. All the others leave it out.", "r²SCAN can give a metal moments that are too large, or that the real one lacks, and can choose the wrong order."], "caution": "Some of these results are doubtful; see the notes after them.", "structure": {"cell": {"a": 8.232, "b": 11.623, "c": 4.102}, "sites": [["Sc", "2a", 0, 0, 0], ["Sc", "4f", 0.25, 0.25, 0.5], ["Ti", "2b", 0.5, 0, 0], ["Sb", "4h", 0.2583, 0, 0.5], ["Sb", "4i", 0, 0.2537, 0]], "relaxed_in": "r²SCAN", "starting_structure": "a calculated one from the Alexandria database"}, "values": {"magnetic_order": "antiferromagnetic", "kind_of_order_is_decided_in_this_method": true, "net_moment_μB_per_formula_unit": 0.0, "site_moments_μB": {"Ti": [0.67, -0.67]}, "with_spin_orbit": {"sizes_of_spin_moments_μB": {"Ti": 0.66}}, "without_it_on_the_same_k_points": {"sizes_of_spin_moments_μB": {"Ti": 0.66}}, "list_of_orders": [{"order": "the ground state's order (spins opposed in none of the Ti–Ti pairs at 4.10 Å and half at 7.11 Å)", "energy_meV_per_magnetic_atom": -9.9}, {"order": "spins opposed in all of the Ti–Ti pairs at 4.10 Å and half at 7.11 Å (0.4 μB on Ti)", "energy_meV_per_magnetic_atom": -3.0}, {"order": "parallel spins (0.5 μB on Ti)", "energy_meV_per_magnetic_atom": 0}, {"order": "spins opposed in none of the Ti–Ti pairs at 4.10 Å and all at 7.11 Å (0.5 μB on Ti)", "energy_meV_per_magnetic_atom": 2.1}]}, "ground_state": {"method": "r²SCAN", "program": "dft", "energy_above_hull_meV_per_atom": 52}, "notes_on_the_results": {"notes": ["By their coarse meshes of k-points, the list's energies can be several meV off.", "Spins are parallel out to 4.10 Å, and opposed in half of the Ti–Ti pairs at 7.12 Å and in half at 8.22 Å. The spins form alternating (110) layers, 6.7 Å apart.", "This is the lowest state found from seven collinear starts. The list's distances and energies, per Ti, are from rougher runs with fewer k-points, on the structure relaxed from parallel spins. With the two compared states relaxed and with the full k-points, this state lies 12.5 meV per Ti below parallel spins. The list leaves out further states, from +14.2 up."]}}